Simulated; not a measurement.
{"formula": "KAuS3", "space_group": "C2/c", "property": "refractive index and optical absorption", "method": {"name": "r²SCAN+rVV10 by independent particles, moved to HSE06's gap, without excitons, local fields, phonons or spin–orbit coupling", "program": "dft", "known_error": "In our tests on 54 crystals with direct gaps over 1.2 eV, it missed the refractive index measured below the gap by 3% on average, while Abbe numbers were about a quarter too high, and absorption near the edge was often only half the measured."}, "notes": ["Local fields, which are strong in a molecule or a molecular ion, would lower the index most along its bonds, and can halve the birefringence. If p, d or f levels of Au form a band edge, spin–orbit coupling mixes them, which can brighten a weak or forbidden transition, though not one that parity forbids, and can shrink the spread between polarisations.", "The onsets share the error of HSE06's gap. In our tests on 150 semiconductors to which it gave 1 to 4 eV, HSE06 missed the measured gap by 0.3 eV on average, and was up to about 1 eV too narrow in ionic ones.", "Coordinates of k are in the reciprocal axes of the conventional cell.", "The remaining notes are on the crystal's structure and ground state.", "The gap in r²SCAN+rVV10 is typically 20 to 30% too narrow, by our tests."], "structure": {"cell": {"a": 6.323, "b": 11.765, "c": 7.093, "beta": 103.5}, "sites": [["K", "4e", 0, 0.1504, 0.25], ["Au", "4e", 0, 0.4269, 0.25], ["S", "4e", 0, 0.8087, 0.25], ["S", "8f", 0.2356, 0.0849, 0.9223]], "relaxed_in": "r²SCAN+rVV10", "starting_structure": "a calculated one, made by putting other elements into a structure from the Materials Project or the Crystallography Open Database and relaxing it with the learned potential PET-OMat"}, "values": {"refractive_index_at_long_wavelengths": 2.33, "electronic_permittivity": 5.41, "refractive_index_at_589_nm": 2.5, "refractive_index_at_589_nm_by_polarisation": {"along b": 2.27, "at 13° from c": 2.35, "at 27° from a": 2.85}, "birefringence_at_long_wavelengths": 0.457, "birefringence_at_589_nm": 0.581, "abbe_number": 8.6, "onset_of_direct_absorption_at_1_per_μm_eV": 2.9, "onset_above_band_gap_eV": 0.17, "onset_of_direct_absorption_at_10_per_μm_eV": 3.18, "direct_absorption_at_589_nm_per_μm": 0, "efficiency_of_an_ideal_solar_cell_0.5_μm_thick_by_direct_absorption_percent": 5.5}, "ground_state": {"method": "r²SCAN+rVV10", "program": "dft", "energy_above_hull_meV_per_atom": 52, "magnetic_order": "none"}, "notes_on_the_results": {"notes": ["Every transition is moved up by 0.68 eV, which makes the least direct gap 2.88 eV, as in HSE06. The band gap in HSE06 is 2.73 eV, and without phonons nothing is absorbed between the two.", "The transition across r²SCAN+rVV10's least direct gap, at a point near k = (0.38, 0.95, −0.45), is weak: its Kane energy 2|p|²/m is 0.36 eV, as a mean over polarisations. The first transition at that point whose mean Kane energy is 1 eV or more lies 0.52 eV higher.", "Some polarisation reaches 1 per μm at 2.88 eV, and at 2.96 eV all of them do, a spread of 0.08 eV. The first polarisation lies along b and the last at 33° from c, 90° apart.", "Up to 10 eV, the mean ε₂, smoothed by 0.1 eV, has peaks of 6.7 at 4.4 eV, 5.9 at 7.0 eV and 5.2 at 9.1 eV.", "Sunlight (AM1.5G) offers 3.7 mA/cm² above the band gap of 2.73 eV, of which a film 500 nm thick on a mirror, with no reflection at its front, absorbs 2.5 by direct transitions. With only the radiative loss of a perfect absorber with that gap, a film's efficiency would be 5.5%."]}, "run_times": {"this_property": ["HSE06 single point with band energies (10 atoms, 36 k-points, bands at 9 k-points): 19 s on 16 vCPUs (Intel Xeon).", "r²SCAN+rVV10 single point with independent-particle optics (10 atoms, 80 k-points, 93 bands, k·p interpolation between the k-points): 64 s on 4 vCPUs (Intel Xeon).", "r²SCAN+rVV10 single point with independent-particle optics (10 atoms, 80 k-points, 1 k-point for the optics, 19 empty bands): 50 s on 4 vCPUs (Intel Xeon).", "Together these used 13 vCPU-minutes."]}}